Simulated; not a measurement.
{"formula": "La10Sb3Te3", "space_group": "P-62m", "property": "magnetic ground state among collinear orders", "method": {"name": "r²SCAN+rVV10", "program": "dft", "known_error": "On metals with no moment on V to Ni or in an f shell in our tests, it told rightly whether a magnet has a net moment or is an antiferromagnet in 4 of 7, gave moments to 7 of 18 that have no magnetic order, and made weak magnets' moments several times too large. Its competing phases and elements may have used any of our builds. Put on one zero, their energies agreed within 0.13 meV per atom in nine of ten, but about one magnetic run in fifty ended in another state."}, "notes": ["The values leave out spin–orbit coupling."], "values": {"magnetic_order": "none", "kind_of_order_is_decided_in_this_method": true, "net_moment_μB_per_formula_unit": 0.0}, "structure": {"cell": {"a": 9.535, "c": 6.56}, "sites": [["La", "3f", 0.257, 0, 0], ["La", "3g", 0.7426, 0, 0.5], ["La", "4h", "1/3", "2/3", 0.2478], ["Sb", "3f", 0.6167, 0, 0], ["Te", "3g", 0.3827, 0, 0.5]], "relaxed_in": "r²SCAN+rVV10", "starting_structure": "a calculated one from the Alexandria database"}, "ground_state": {"method": "r²SCAN+rVV10", "program": "dft", "energy_above_hull_meV_per_atom": 31}, "notes_on_the_results": {"notes": ["No lower state came from starting with parallel or opposed spins. The first, coarse run had moments, which died in the relaxation."]}}